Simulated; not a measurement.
{"formula": "BaAgSb", "space_group": "I4_1md", "property": "orbital make-up of the electronic states", "method": {"name": "r²SCAN+rVV10, with Löwdin's projections of the states", "program": "our DFT code", "known_error": "In our tests on 61 crystals, our DFT code and VASP agreed within 0.05 eV on a centre and 1 point on a share nine times in ten, but another choice of orbitals often changes a share by 10 to 60% of itself, and typically moves a centre by 0.1 eV, or by 0.3 for an early metal's d and 0.7 for a metal's p."}, "notes": ["Our DFT code projects the states on free atoms' orbitals, made orthogonal by Löwdin's method, and our own script averages over energy, so counts and shares are approximate.", "A shell's centre is the mean energy of the middle 80% of its filled states, over all its element's atoms, and its marks are the means around their 10% and 90% points. Its count includes its share of the bonds, so a formally empty shell has one too.", "Energies are from the valence-band top, and states are counted down to −12 eV, or −17 for Ba 5p, Sb 5s and Sb 5p. A shell may have gaps between its marks, so its centre is a mean and needn't be a level. Weight in a distant band can pull a mark far out, and the centre too.", "The shares of the highest filled and the lowest empty state are means over any states that are degenerate with them. Those within 0.3 eV can differ, since a flatter band nearby can outweigh that state.", "The rest of the states lies in shells that aren't named, such as most elements' outer s, or in no orbital, as between the atoms. Most metals' empty p shells aren't projected on, so their neighbours' counts and shares take in part of that weight.", "The empty d shell of Ba is projected on for the shares, and not for the counts.", "The d shell of Ba is wide enough to take in part of the neighbours' states, so its weight in the filled states can be too high.", "These states are calculated without spin–orbit coupling, which would split Ba 5p and Sb 5p."], "caution": "The crystal's structure or ground state is in some doubt; see the notes after the results.", "values": {"filled_shells": {"Ba 5p": {"electrons_per_atom": 6.0, "centre_eV": -13.72, "lower_mark_eV": -13.9, "upper_mark_eV": -13.5}, "Ag 4d": {"electrons_per_atom": 9.9, "centre_eV": -4.87, "lower_mark_eV": -5.2, "upper_mark_eV": -4.1}, "Sb 5s": {"electrons_per_atom": 1.7, "centre_eV": -9.03, "lower_mark_eV": -9.4, "upper_mark_eV": -5.8}, "Sb 5p": {"electrons_per_atom": 4.6, "centre_eV": -1.89, "lower_mark_eV": -4.8, "upper_mark_eV": -0.5}}, "shares_within_0.3_eV_of_the_valence_band_top_percent": {"Sb 5p": 64, "Ba 5d": 23, "Ag 4d": 10, "the rest": 3}, "shares_within_0.3_eV_of_the_conduction_band_bottom_percent": {"Ba 5d": 61, "Sb 5p": 8, "Ag 4d": 1, "Sb 5s": 1, "the rest": 29}, "shares_of_the_highest_filled_state_percent": {"Sb 5p": 68, "Ba 5d": 19, "Ag 4d": 11, "the rest": 1}, "shares_of_the_lowest_empty_state_percent": {"Ba 5d": 40, "Sb 5s": 21, "Ag 4d": 4, "Sb 5p": 2, "the rest": 34}}, "structure": {"cell": {"a": 4.76, "c": 16.672}, "sites": [["Ba", "4a", 0, 0, 0], ["Ag", "4a", 0, 0, 0.4163], ["Sb", "4a", 0, 0, 0.5827]], "relaxed_in": "r²SCAN+rVV10", "starting_structure": "a calculated one from the Alexandria database"}, "ground_state": {"method": "r²SCAN+rVV10", "program": "our DFT code", "energy_above_hull_meV_per_atom": 48, "magnetic_order": "none"}, "notes_on_the_results": {"notes": ["The highest energy at which Ba 5p holds most of the states is −13.54 eV, and the next band begins 3.75 eV above that.", "The remaining notes are on the crystal's structure and ground state.", "The crystal lies 48 meV per atom above another structure of this formula, one from the Materials Project in space group P6_3/mmc.", "In r²SCAN+rVV10, a gap as narrow as this crystal's is often half the real one, or less."]}, "run_times": {"this_property": ["Our DFT code, r²SCAN+rVV10 single point with density of states, 2 runs (6 atoms, 7×7×7 k-mesh, 12×12×12 k-mesh for the density of states): 17 to 19 s each on 16 vCPUs (AMD EPYC).", "Of these, the runs added for the analysis of the shells (methods run: r²SCAN+rVV10) used 4.5 vCPU-minutes.", "Of these, the runs added for the analysis of the band edges (methods run: r²SCAN+rVV10) used 5.1 vCPU-minutes.", "A calculation may also rest on runs that weren't added for it."]}}